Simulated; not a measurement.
{"formula": "Li2MnSnS4", "space_group": "Pna2_1", "property": "phonon spectrum", "method": {"name": "harmonic phonons by finite displacements in r²SCAN", "program": "The DFT code for the forces and phonopy 4.13 for the interpolation, with our own scripts for the force constants and sums", "known_error": "In our tests of r²SCAN on magnetic insulators, mostly with a U, the highest optical frequency at Γ, without any longitudinal shift, was typically 1% from the measured one and at worst 35% (17 crystals), and the entropy, which lacks the spins' part, up to 22% too low (4)."}, "notes": ["The force constants are from frozen waves at 8 distinct wavevectors, on a superlattice that is at least 12 Å across.", "The LO–TO splitting is from Born charges and ε∞ found by perturbation theory with PBEsol+U, on the crystal as relaxed in PBEsol+U, with a U of 3.9 eV on Mn, so the longitudinal modes and the highest frequency are less sure than the rest.", "The optical frequencies at Γ are without the shift of the longitudinal modes.", "The sums over the modes are given whether or not the crystal survives to each temperature, and leave out anharmonicity, thermal expansion and the spins' part.", "An instability between the calculated wavevectors could be missed, as could a weak one to a uniform strain.", "The Debye temperature is that of a Debye spectrum with the same mean frequency, and can lie far from the usual one, which rests on the sound waves.", "The dispersion's lines are in the reciprocal axes of the conventional cell, and run from Γ up to the wave that doubles the primitive cell. A point with * is interpolated, which is least sure for the lowest branches, and can make a real mode imaginary. At ζ = 0 the longitudinal modes have their shift for that direction. Only the lowest and the highest modes are listed, and … stands for the rest.", "Wavevectors q are in the reciprocal axes of the conventional cell.", "The values leave out spin–orbit coupling.", "The remaining notes are on the crystal's structure and ground state.", "r²SCAN can choose the wrong magnetic order, or give one to a crystal that really has none."], "caution": "The crystal's structure or ground state is in some doubt; see the notes after the results.", "values": {"has_imaginary_modes": false, "highest_frequency_cm-1": 413, "optical_frequencies_at_gamma_cm-1": [45, 48, 54, 54, 58, 61, 64, 74, 75, 77, 87, 91, 97, 99, 104, 104, 105, 106, 110, 111, 119, 122, 122, 124, 126, 139, 140, 141, 142, 147, 150, 153, 164, 176, 179, 182, 196, 225, 234, 237, 244, 260, 261, 261, 263, 270, 270, 276, 276, 284, 284, 287, 298, 318, 320, 322, 322, 322, 325, 328, 329, 333, 333, 334, 335, 335, 337, 341, 343, 343, 343, 343, 343, 345, 345, 345, 345, 348, 348, 350, 350, 350, 354, 355, 357, 357, 360, 366, 369, 374, 384, 390, 400], "highest_longitudinal_frequency_at_gamma_cm-1": 412, "frequencies_at_zone_boundary_cm-1": {"q = (1/2, 0, 0)": [27, 27, 28, 28, 52, 52, 61, 61, 68, 68, 72, 72, 78, 78, 94, 94, 98, 98, 105, 105, 111, 111, 112, 112, 118, 118, 126, 126, 136, 136, 143, 143, 149, 149, 162, 162, 177, 177, 190, 190, 230, 230, 239, 239, 259, 259, 266, 266, 272, 272, 275, 275, 284, 284, 294, 294, 319, 319, 322, 322, 324, 324, 329, 329, 332, 332, 334, 334, 336, 336, 341, 341, 343, 343, 343, 343, 345, 345, 346, 346, 348, 348, 350, 350, 353, 353, 357, 357, 365, 365, 371, 371, 386, 386, 405, 405], "q = (1/2, 1/2, 0)": [43, 43, 47, 47, 49, 49, 56, 56, 75, 75, 79, 79, 92, 92, 93, 93, 103, 103, 108, 108, 112, 112, 116, 116, 126, 126, 137, 137, 138, 138, 148, 148, 149, 149, 161, 161, 169, 169, 173, 173, 226, 226, 229, 229, 258, 258, 264, 264, 270, 270, 274, 274, 284, 284, 298, 298, 316, 316, 317, 317, 328, 328, 329, 329, 332, 332, 334, 334, 338, 338, 340, 340, 343, 343, 344, 344, 345, 345, 345, 345, 348, 348, 349, 349, 355, 355, 362, 362, 362, 362, 368, 368, 389, 389, 409, 409], "q = (0, 1/2, 0)": [45, 45, 48, 48, 58, 58, 59, 59, 71, 71, 79, 79, 89, 89, 97, 97, 99, 99, 109, 109, 112, 112, 120, 120, 121, 121, 133, 133, 140, 140, 148, 148, 151, 151, 158, 158, 169, 169, 176, 176, 228, 228, 228, 228, 259, 259, 263, 263, 269, 269, 275, 275, 284, 284, 298, 298, 315, 315, 318, 318, 327, 327, 329, 329, 332, 332, 335, 335, 338, 338, 340, 340, 342, 342, 344, 344, 346, 346, 346, 346, 347, 347, 351, 351, 354, 354, 357, 357, 364, 364, 370, 370, 389, 389, 409, 409], "q = (0, 0, 1/2)": [49, 49, 50, 50, 64, 64, 69, 69, 74, 74, 78, 78, 83, 83, 85, 85, 87, 87, 92, 92, 98, 98, 104, 104, 104, 104, 110, 110, 127, 127, 133, 133, 150, 150, 158, 158, 177, 177, 199, 199, 234, 234, 252, 252, 267, 267, 269, 269, 272, 272, 276, 276, 285, 285, 291, 291, 320, 320, 320, 320, 325, 325, 327, 327, 338, 338, 338, 338, 340, 340, 341, 341, 343, 343, 344, 344, 348, 348, 350, 350, 350, 350, 353, 353, 359, 359, 367, 367, 373, 373, 377, 377, 385, 385, 391, 391], "q = (1/2, 0, 1/2)": [56, 56, 56, 56, 63, 63, 63, 63, 78, 78, 78, 78, 84, 84, 84, 84, 90, 90, 90, 90, 98, 98, 98, 98, 113, 113, 113, 113, 125, 125, 125, 125, 151, 151, 151, 151, 192, 192, 192, 192, 242, 242, 242, 242, 269, 269, 269, 269, 274, 274, 274, 274, 288, 288, 288, 288, 320, 320, 320, 320, 326, 326, 326, 326, 338, 338, 338, 338, 340, 340, 340, 340, 344, 344, 344, 344, 349, 349, 349, 349, 353, 353, 353, 353, 363, 363, 363, 363, 374, 374, 374, 374, 389, 389, 389, 389], "q = (0, 1/2, 1/2)": [58, 58, 65, 65, 69, 69, 72, 72, 72, 72, 78, 78, 85, 85, 88, 88, 92, 92, 98, 98, 99, 99, 106, 106, 110, 110, 120, 120, 135, 135, 141, 141, 147, 147, 165, 165, 171, 171, 184, 184, 231, 231, 233, 233, 264, 264, 266, 266, 273, 273, 274, 274, 292, 292, 294, 294, 313, 313, 316, 316, 328, 328, 332, 332, 335, 335, 339, 339, 340, 340, 341, 341, 343, 343, 344, 344, 348, 348, 350, 350, 353, 353, 354, 354, 357, 357, 364, 364, 368, 368, 380, 380, 385, 385, 398, 398], "q = (1/2, 1/2, 1/2)": [62, 62, 63, 63, 65, 65, 68, 68, 73, 73, 76, 76, 87, 87, 89, 89, 92, 92, 93, 93, 101, 101, 109, 109, 113, 113, 117, 117, 139, 139, 140, 140, 155, 155, 155, 155, 177, 177, 181, 181, 231, 231, 232, 232, 265, 265, 266, 266, 273, 273, 274, 274, 293, 293, 293, 293, 314, 314, 316, 316, 330, 330, 330, 330, 337, 337, 337, 337, 340, 340, 341, 341, 344, 344, 345, 345, 348, 348, 349, 349, 353, 353, 355, 355, 359, 359, 363, 363, 369, 369, 374, 374, 392, 392, 396, 396]}, "dispersion_cm-1": {"(ζ, 0, 0)": {"ζ = 0": [0, 0, 0, 45, 48, 54, 55, 59, 61, 64, 74, 75, 77, 87, 91, 97, 99, "…", 374, 384, 390, 400, 403], "ζ = 1/4*": [13, 14, 28, 39, 39, 58, 59, 61, 65, 65, 74, 76, 77, 81, 91, "…", 373, 385, 388, 403, 404], "ζ = 1/2": [27, 27, 28, 28, 52, 52, 61, 61, 68, 68, 72, 72, 78, 78, 94, 94, 98, 98, 105, 105, 111, 111, 112, 112, 118, 118, 126, 126, 136, 136, "…", 357, 357, 365, 365, 371, 371, 386, 386, 405, 405]}, "(0, ζ, 0)": {"ζ = 0": [0, 0, 0, 45, 48, 54, 55, 59, 61, 64, 74, 75, 77, 87, 91, 97, 99, "…", 369, 384, 390, 398, 412], "ζ = 1/4*": [24, 24, 43, 49, 52, 57, 59, 61, 66, 68, 74, 76, 87, 89, 92, 92, "…", 369, 383, 395, 398, 412], "ζ = 1/2": [45, 45, 48, 48, 58, 58, 59, 59, 71, 71, 79, 79, 89, 89, 97, 97, 99, 99, 109, 109, 112, 112, 120, 120, 121, 121, 133, 133, 140, 140, "…", 357, 357, 364, 364, 370, 370, 389, 389, 409, 409]}, "(0, 0, ζ)": {"ζ = 0": [0, 0, 0, 45, 48, 54, 55, 59, 61, 64, 74, 75, 77, 87, 91, 97, 99, "…", 374, 384, 390, 399, 400], "ζ = 1/4*": [28, 28, 54, 56, 57, 57, 59, 62, 62, 65, 72, 75, 80, 86, 87, "…", 374, 383, 386, 394, 398], "ζ = 1/2": [49, 49, 50, 50, 64, 64, 69, 69, 74, 74, 78, 78, 83, 83, 85, 85, 87, 87, 92, 92, 98, 98, 104, 104, 104, 104, 110, 110, 127, 127, "…", 367, 367, 373, 373, 377, 377, 385, 385, 391, 391]}}, "density_of_states": {"bin_width_cm-1": 25, "percent_of_modes": [0, 2, 8, 9, 9, 6, 4, 3, 0, 4, 7, 6, 5, 22, 11, 4, 1]}, "mean_frequency_cm-1": 234, "mean_frequency_by_element_cm-1": {"Li": 321, "Mn": 161, "Sn": 145, "S": 231}, "debye_temperature_of_the_mean_frequency_K": 449, "widest_gap_cm-1": 23, "branch_groups": [{"branches": 40, "range_cm-1": [0, 201], "kinetic_energy_percent": {"S": 51, "Sn": 23, "Mn": 19}}, {"branches": 16, "range_cm-1": [224, 299], "kinetic_energy_percent": {"S": 67, "Mn": 25}}, {"branches": 40, "range_cm-1": [313, 413], "kinetic_energy_percent": {"Li": 51, "S": 42}}], "zero_point_energy_meV_per_atom": 43.5, "vibrational_free_energy_meV_per_atom": {"50 K": 43, "100 K": 40, "200 K": 25, "298 K": 1, "600 K": -114, "1000 K": -325}, "vibrational_entropy_J_per_K_mol_atoms": {"50 K": 3.0, "100 K": 8.7, "200 K": 19.6, "298 K": 27.8, "600 K": 44.1, "1000 K": 56.6}, "isochoric_heat_capacity_J_per_K_mol_atoms": {"50 K": 5.4, "100 K": 11.6, "200 K": 19.2, "298 K": 22.0, "600 K": 24.2, "1000 K": 24.7}, "isochoric_specific_heat_at_298_K_J_per_g_K": 0.558, "mean_on_site_force_constant_N_per_m": {"Li": 45, "Mn": 111, "Sn": 239, "S": 122}, "rms_displacement_along_one_axis_at_298_K_Å": {"Li": 0.149, "Mn": 0.123, "Sn": 0.108, "S": 0.119}, "rms_displacement_along_one_axis_at_0_K_Å": {"Li": 0.094, "Mn": 0.052, "Sn": 0.04, "S": 0.057}, "rms_displacement_by_axis_at_298_K_Å": {"Li": {"a": 0.149, "b": 0.147, "c": 0.151}, "Mn": {"a": 0.119, "b": 0.124, "c": 0.125}, "Sn": {"a": 0.106, "b": 0.11, "c": 0.107}, "S": {"a": 0.12, "b": 0.119, "c": 0.118}}}, "structure": {"cell": {"a": 13.689, "b": 8.01, "c": 6.45}, "sites": [["Li", "4a", 0.0803, 0.2467, 0], ["Li", "4a", 0.1648, 0.9977, 0.4978], ["Mn", "4a", 0.1657, 0.4935, 0.4969], ["Sn", "4a", 0.0852, 0.7441, 0.9961], ["S", "4a", 0.0804, 0.2478, 0.6189], ["S", "4a", 0.0887, 0.7439, 0.6226], ["S", "4a", 0.1669, 0.4983, 0.1215], ["S", "4a", 0.1668, 0.9916, 0.1184]], "relaxed_in": "r²SCAN", "starting_structure": "a calculated one from the Materials Project"}, "ground_state": {"method": "r²SCAN", "program": "dft", "energy_above_hull_meV_per_atom": 0, "magnetic_order": "antiferromagnetic"}, "notes_on_the_results": {"notes": ["The zone's boundary is listed only where a wave doubles the cell. The softest mode there has 39% of its kinetic energy on Sn, 39% on S and 18% on Mn, and moves the atoms mostly along c.", "The forces are those of its calculated antiferromagnetic order at 0 K.", "The remaining notes are on the crystal's structure and ground state.", "Without a U, the gap in r²SCAN of a compound with moments on an open d shell can be several times too narrow."]}, "run_times": {"this_property": ["r²SCAN single point, 217 runs (spin-polarised): from 41 s (32 atoms, 32 k-points) to 3.8 min (64 atoms, 16 k-points) on 16 vCPUs (Intel Xeon), summing to 6.4 h.", "PBEsol+U single point (32 atoms, 18 k-points, spin-polarised): 72 s on 4 vCPUs (Intel Xeon).", "PBEsol+U single point (32 atoms, 60 k-points, spin-polarised): 63 s on 16 vCPUs (Intel Xeon).", "PBEsol+U relaxation (32 atoms, 18 k-points, spin-polarised, 5 steps): 42 s on 16 vCPUs (Intel Xeon).", "PBEsol+U single point with band energies, 2 runs (32 atoms, 60 k-points, spin-polarised): 28 s (bands at 5 k-points) and 2.4 min (bands at 44 k-points) on 16 vCPUs (Intel Xeon).", "PBEsol+U DFPT permittivity and Born charges with their ground state (32 atoms, 24 k-points, further k-points of its own for the field's response, spin-polarised): 4.8 min on 16 vCPUs (Intel Xeon).", "phonopy, phonon spectrum and thermal properties from given force constants (32 atoms): 7 s on 4 vCPUs (AMD EPYC).", "phonopy, phonon density of states from given force constants (32 atoms): 3 s on 4 vCPUs (AMD EPYC).", "phonopy, phonon dispersion from given force constants (32 atoms): 3 s on 4 vCPUs (AMD EPYC).", "Together these used 106 vCPU-hours."]}}